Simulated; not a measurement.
{"formula": "LaAgPb", "space_group": "P6_3mc", "property": "relaxed structure and formation energy", "method": {"name": "r²SCAN", "program": "our DFT code", "known_error": "On alloys and other crystals with few anions or none in our tests, it missed measured formation enthalpies by 0.05 eV per atom and volumes by 1.5% on average. Its competing phases and elements may have used one too. Put on one zero, their energies agreed within 0.13 meV per atom in nine of ten, but about one magnetic run in fifty ended in another state."}, "notes": ["A learned potential took the relaxation's first steps, and DFT finished it. No distortion of lower symmetry was looked for, except any that an order of spins or orbitals brings, so the crystal may be unstable against one.", "The values with spin–orbit coupling rest on a further run, with no atom moved. All the others leave it out. In our tests on six compounds, our DFT code and VASP differed by 0.01 eV per atom on average in the coupling's effect on the formation energy.", "The hull is built from a list of measured and predicted phases of these elements, in the same method. Most of those were relaxed by a learned potential and then loosely by DFT, which in a few left the potential's cell as it was.", "In our tests the cohesive energies of 22 transition metals missed by 0.4 eV per atom on average, and a compound carries its elements' errors in proportion.", "Without spin–orbit coupling, which lowers free atoms of Tl, Pb, Bi and Po, the cohesive energy is too high.", "The formation energy is relative to double hcp La, fcc Ag and fcc Pb."], "caution": "Some of these results are doubtful; see the notes after them.", "values": {"formation_energy_eV_per_atom": -0.618, "energy_above_hull_meV_per_atom": 0, "cohesive_energy_eV_per_atom": 3.82, "band_gap_eV": 0.0, "states_at_fermi_level_per_eV_per_atom": null, "unenhanced_sommerfeld_coefficient_mJ_per_K2_per_mol_of_atoms": null, "density_g_per_cm3": 9.1, "volume_Å3_per_atom": 27.61, "magnetic_order": "none", "formation_energy_with_spin_orbit_eV_per_atom": -0.632, "band_gap_with_spin_orbit_eV": 0.0, "states_at_fermi_level_with_spin_orbit_per_eV_per_atom": null, "dimensions_of_bonding": 3, "is_polar": true, "nearest_neighbours_Å": {"Ag–Pb": 2.91, "La–Ag": 3.24}, "neighbours": {"La": "6 Ag (3 at 3.24 and 3 at 3.71 Å), 6 Pb (3 at 3.32 and 3 at 3.62 Å) and 2 La at 3.98 Å", "Ag": "4 Pb (3 at 2.91 and 1 at 3.30 Å) and 6 La (3 at 3.24 and 3 at 3.71 Å)", "Pb": "4 Ag (3 at 2.91 and 1 at 3.30 Å) and 6 La (3 at 3.32 and 3 at 3.62 Å)"}, "lowest_mixture_of_other_formulas": [{"formula": "La3Ag4Pb4", "space_group": "Immm", "share_of_atoms": 0.649, "formation_energy_eV_per_atom": -0.514, "structure_is_by_analogy": true}, {"formula": "La4Pb3", "space_group": "I-43d", "share_of_atoms": 0.227, "formation_energy_eV_per_atom": -0.848, "structure_is_from": "the Materials Project"}, {"formula": "La14Ag51", "space_group": "P-6", "share_of_atoms": 0.124, "formation_energy_eV_per_atom": -0.253, "structure_is_from": "the Materials Project"}], "energy_above_that_mixture_meV_per_atom": -61}, "structure": {"cell": {"a": 4.905, "c": 7.951}, "sites": [["La", "2a", 0, 0, 0], ["Ag", "2b", "1/3", "2/3", 0.1978], ["Pb", "2b", "1/3", "2/3", 0.7832]], "relaxed_in": "r²SCAN", "before_relaxation": {"source": "a calculated one from the Materials Project", "space_group": "P6_3mc", "cell": {"a": 4.907, "c": 7.942}, "sites": [["La", "2a", 0, 0, 0], ["Ag", "2b", "1/3", "2/3", 0.1966], ["Pb", "2b", "1/3", "2/3", 0.7831]]}}, "notes_on_the_results": {"notes": ["Learned potentials relaxed some other structures of this formula and put them higher, and DFT didn't calculate them, so one may still be lower. The nearest are in space groups P6_3/mmc and P-62m, and are estimated to lie about 40 and 60 meV per atom higher.", "The relaxed crystal is itself among the listed phases, one from the Materials Project, and the Materials Project or the COD lists a sample in its space group.", "No lower state came from starting with parallel spins.", "It has no gap, as the valence and conduction bands overlap, by at least 0.34 eV.", "With spin–orbit coupling it has no gap, as the valence and conduction bands overlap by at least 0.56 eV. Without it there is none, as they overlap by at least 0.34 eV. The two overlaps come from different k-points, so a change in them needn't all be the coupling's.", "No value is given for the states at the Fermi level or the Sommerfeld coefficient, since the states vary too steeply with energy there for an average to describe them."]}, "run_times": {"relaxation_and_ground_state": ["Our DFT code, r²SCAN single point, 5 runs (6 atoms): from 7 s (245 k-points, light settings) to 17 s (700 k-points) on 4 vCPUs (AMD EPYC), summing to 59 s.", "Our DFT code, r²SCAN relaxation (6 atoms, 320 k-points, 5 steps): 20 s on 4 vCPUs (AMD EPYC).", "Our DFT code, r²SCAN single point with band energies, 2 runs (6 atoms, 320 k-points): 10 s (bands at 13 k-points) and 19 s (bands at 138 k-points) on 4 vCPUs (AMD EPYC).", "Our DFT code, r²SCAN single point with band energies (6 atoms, 320 k-points, bands at 357 k-points): 11 s on 16 vCPUs (AMD EPYC).", "Our DFT code, r²SCAN single point with density of states (6 atoms, 144 k-points, 1,152-point k-mesh for the density of states): 15 s on 4 vCPUs (AMD EPYC).", "Our DFT code, r²SCAN+SOC single point with density of states (6 atoms, 144 k-points, 1,152-point k-mesh for the density of states): 20 s on 16 vCPUs (AMD EPYC).", "Our DFT code, r²SCAN+SOC single point with band energies (6 atoms, 144 k-points, bands at 10 k-points): 33 s on 4 vCPUs (AMD EPYC).", "Together these used 19 vCPU-minutes."]}}